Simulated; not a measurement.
{"formula": "Sr2CrNpS6", "space_group": "P2_1/c", "property": "magnetic ground state among collinear orders", "method": {"name": "r²SCAN", "program": "dft", "known_error": "On compounds of Ce, Yb and the actinides in our tests, it told rightly whether a magnet has a net moment or is an antiferromagnet in 29 of 41, and gave moments to 30 of 43 that have no magnetic order."}, "notes": ["The moments are spins alone, and a site's is that within a sphere whose radius is about 0.4 of its atom's shortest bond.", "A label such as S1 counts that element's sites, in the structure's order.", "The values with spin–orbit coupling rest on a further run, with no atom moved and the spins started along c. All the others leave it out. A small change in an actinide's spin doesn't show that the coupling matters little.", "A partly filled 5f shell has several states in r²SCAN, and a calculation can end in one that is up to 0.1 eV per atom above the lowest, with another gap and another ranking of the magnetic orders.", "The moments on neptunium are the spins alone, without the orbital moment, which opposes the spin and is usually as large or larger. The real moments on neptunium, and their order, may be quite different, or they may vanish.", "r²SCAN puts the filled 5f levels of neptunium too high and the empty ones too low, so the real gap may be much wider than r²SCAN's."], "caution": "Some of these results are doubtful; see the notes after them.", "structure": {"cell": {"a": 6.726, "b": 7.047, "c": 11.696, "beta": 124.19}, "sites": [["Sr", "4e", 0.2239, 0.0733, 0.7465], ["Cr", "2a", 0, 0, 0], ["Np", "2d", 0.5, 0, 0.5], ["S", "4e", 0.1434, 0.2092, 0.4557], ["S", "4e", 0.2471, 0.6926, 0.4543], ["S", "4e", 0.3291, 0.0126, 0.2401]], "relaxed_in": "r²SCAN", "starting_structure": "a calculated one from the Alexandria database"}, "values": {"magnetic_order": "ferromagnetic", "kind_of_order_is_decided_in_this_method": true, "net_moment_μB_per_formula_unit": 5.0, "magnetisation_T": 0.25, "site_moments_μB": {"Cr": 2.68, "Np": 2.4, "S1": -0.1, "S2": -0.09, "S3": -0.1}, "with_spin_orbit": {"sizes_of_spin_moments_μB": {"Cr": 2.69, "Np": 2.21}, "net_spin_moment_μB_per_formula_unit": 4.9}, "without_it_on_the_same_k_points": {"sizes_of_spin_moments_μB": {"Cr": 2.68, "Np": 2.4}, "net_spin_moment_μB_per_formula_unit": 5.0}, "list_of_orders": [{"order": "parallel spins", "energy_meV_per_magnetic_atom": 0}, {"order": "spins opposed in half of the Cr–Np pairs at 4.84 Å, none at 4.87 Å and none of the Cr–Cr pairs at 6.73 Å", "energy_meV_per_magnetic_atom": 5.3}, {"order": "spins opposed in all of the Cr–Np pairs at 4.84 Å, none at 4.87 Å and none of the Cr–Cr pairs at 6.73 Å", "energy_meV_per_magnetic_atom": 10.2}, {"order": "Cr opposed to Np (spins opposed in all of the Cr–Np pairs at 4.84 Å, all at 4.87 Å and none of the Cr–Cr pairs at 6.73 Å)", "energy_meV_per_magnetic_atom": 49}]}, "ground_state": {"method": "r²SCAN", "program": "dft", "energy_above_hull_meV_per_atom": 73}, "notes_on_the_results": {"notes": ["By their coarse meshes of k-points, the list's energies can be several meV off.", "The pairs that S bridges at over 140° are Cr–S–Np at 4.84 Å (152°) and 4.87 Å (149 to 150°).", "This is the lowest state found from 18 collinear starts. The list's distances and energies, per Cr or Np atom, are from rougher runs with fewer k-points, on the structure relaxed from parallel spins. With the two compared states relaxed and with the full k-points, the best other state of short period (spins opposed in all of the Cr–Np pairs at 4.84 Å, none at 4.87 Å and none of Cr–Cr at 6.73 Å) lies 8.8 meV per Cr or Np atom higher. An order that turns over less often, as with two layers up and two down, or unevenly, as with one spin in four, lies closer to parallel spins, at +4.2 meV per Cr or Np atom with the full k-points, but isn't counted as the best other state. The list leaves out further states, from +17.0 up."]}}